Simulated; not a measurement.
{"formula": "Ca2VO4Cl", "space_group": "Pbcm", "property": "point defect", "of": {"defect": "F on O's site", "site": ["O", "8e", 0.2107, 0.5651, 0.0286]}, "method": {"name": "r²SCAN supercell at one k-point, searched from several starting structures in PBEsol, relaxed in VASP, given its energies by single points in our DFT code, corrected for its size, and set against HSE06's band edges", "program": "VASP 6.6.1 for the supercells' structures, with our DFT code for their energies, our DFT code for the band edges and the permittivity, our DFT code for the search for higher spins, and pydefect 0.10.1 for the correction", "known_error": "Twenty donors' levels were 0.15 eV from measured ones on average, but the seven deeper than 0.1 eV were 0.4 off and the worst 1.4; formation energies were 0.5 eV off for Schottky and Frenkel pairs, nearly all in halides, and a like calculation of neutral oxygen vacancies was 0.8 eV off. All those tests but the oxygen vacancies' had VASP's energies for the supercells, and not our DFT code's. For those energies the cells weren't relaxed again in our DFT code, which would usually change the energies only slightly. A capture's relaxation and emission peak are more sensitive to that."}, "notes": ["Charges from +1 to −1 were calculated, in a supercell of 64 atoms whose images lie 9.5 Å apart. There, at one mean-value k-point, away from Γ, VASP relaxed eleven defect structures with PBEsol, and then, with r²SCAN, the best at each charge that the defect held. A relaxation stops, often at its first step in the second functional, once it is predicted to gain under 4 meV more in the first or 8 meV in the second, and that gain is counted. One that runs out of steps may have up to 50 meV left. The size correction (after Kumagai and Oba) uses a static permittivity of 8.7 to 11.1 by axis. Of two sites it is on the one that is lowest at a charge of +1, by 0.01 eV in PBEsol. Its other charges were started only there, and on another site its levels may differ.", "The remaining notes are on the crystal's structure and ground state.", "In our tests on thirteen oxides of pentavalent V, the gap in r²SCAN was from 13% narrower than the measured one to 30% wider, and more often wider."], "caution": "Some of these results are doubtful; see the notes after them.", "structure": {"cell": {"a": 6.291, "b": 7.13, "c": 11.036}, "sites": [["Ca", "4c", 0.1207, 0.25, 0], ["Ca", "4d", 0.3603, 0.528, 0.25], ["V", "4c", 0.6258, 0.25, 0], ["O", "8e", 0.2107, 0.5651, 0.0286], ["O", "8e", 0.464, 0.231, 0.624], ["Cl", "4d", 0.0146, 0.808, 0.25]], "relaxed_in": "r²SCAN", "starting_structure": "a measured one from the Crystallography Open Database"}, "values": {"host_band_gap_eV": 4.93, "stable_charges": [1, 0], "further_charges_may_be_stable": true, "transition_levels": [{"charges": "+1/0", "above_valence_band_eV": 3.25, "below_conduction_band_eV": 1.69}], "formation_energy_with_fermi_level_at_valence_band_top_eV": {"+1": -2.0, "0": 1.24}, "formation_energy_with_fermi_level_in_mid_gap_eV": 0.46, "growth_for_these_energies": {"favours_the_defect": "most", "chemical_potentials_from_elements_at_0_K_eV": {"F": -5.13, "O": -3.96}, "in_equilibrium_with": ["solid CaF₂ from the Materials Project", "solid CaClF from the Materials Project", "solid CaV₂O₄ from the Materials Project"]}, "unpaired_electrons": {"+1": 0, "0": 1}, "capture_of_a_carrier": {"charge_before": 0, "captures": "hole", "zero_phonon_line_eV": 3.24, "relaxation_energy_eV": 1.26, "mean_phonon_energy_meV": 64, "huang_rhys_factor": 19.6, "classical_barrier_to_nonradiative_capture_eV": 0.78, "emission_peak_if_radiative_eV": 1.99, "emission_width_at_300_K_eV": 0.73}}, "ground_state": {"method": "r²SCAN", "program": "our DFT code", "energy_above_hull_meV_per_atom": 0, "magnetic_order": "none"}, "notes_on_the_results": {"notes": ["Aligned by the mean electrostatic potential, HSE06's valence-band top lies 0.56 eV below r²SCAN's, and its conduction-band bottom 0.55 eV above r²SCAN's, whose gap is 3.82 eV with the supercell's settings. Unless it is said below, a deep level stays put while those edges move, so its depth changes by that edge's shift.", "The formation energies and levels are from single points in our DFT code with r²SCAN, at the same k-point, on the structures that VASP relaxed: the perfect cell's and the defect's at charges of +1, 0 and −1. The elements' energies are our DFT code's too, as the chemical potentials are. The structures, the spins, the orbitals that decide which states count and the relaxation that follows a capture are VASP's. So are r²SCAN's own gap and band edges above, and the energy by which the perfect crystal traps a carrier, which therefore compares only roughly with the energies here.", "At a charge of +1, it has 1 V at 1.83 Å and 1 Ca at 2.36 Å, where O had 1 V at 1.70 Å and 1 Ca at 2.34 Å. At a charge of 0, with one unpaired electron and 95% of the atoms' spin on one V, it has 1 V at 1.93 Å and 2 Ca at 2.39 to 2.45 Å, where O had 1 V at 1.70 Å and 2 Ca at 2.34 to 2.49 Å. At a charge of −1, with two unpaired electrons and 95% of the atoms' spin on two V, it has 1 V at 1.92 Å and 2 Ca at 2.38 to 2.47 Å, where O had 1 V at 1.70 Å and 2 Ca at 2.34 to 2.49 Å.", "Where a closed shell's last filled and first empty orbitals lay close in energy and were at least partly localised, our DFT code relaxed it in r²SCAN both without spin and as a triplet. For the charge of −1, where they lay 0.07 eV apart, the triplet was then relaxed in VASP too, and there it lies 0.56 eV lower than the closed shell, and so takes its place. No state with opposed spins and no net moment was sought.", "At a charge of 0 the defect can capture a hole from the valence-band top, which frees 3.24 eV. The atoms then move, by 2.7 amu^½ Å in mass-weighted distance, and give 1.26 eV to phonons, so the emission peaks at 1.99 eV. Of that relaxation, 0.39 eV is the correction for the cell's size, mostly for the ions' polarisation beyond it. The motion and its forces are only those within the cell. By the forces that set off that motion, the phonons' mean energy is 64 meV, and so the Huang–Rhys factor is 20. That makes the band 0.67 eV wide at half its height in the cold, and 0.73 eV at 300 K. The two states' parabolas cross 0.78 eV up, which is the classical barrier to capture without light. Any error in HSE06's gap passes into these energies. Stiff modes rule the phonons' mean energy, so the Huang–Rhys factor is a lower bound. The hole is taken from its band's edge, though by this method it first traps itself in this crystal, by 0.81 eV, which would lower the zero-phonon line by as much. In our tests in GaN, this method's emission peaks were 0.15 to 0.9 eV too low.", "At a charge of −1, but for the move of the conduction-band bottom to HSE06's, electrons are bound hardly more deeply than in the perfect crystal, if at all, and may lie on the host. So that charge isn't counted. Whether a charge more negative than 0 is stable isn't known, since that turns on an energy that this method can't give.", "These numbers aren't settled, and are only for information. With the Fermi level at the valence-band top, the formation energy came out at 5.67 eV at a charge of −1. Counted from the valence-band top, the runs put the level (0/−1) at 4.43 eV.", "Cl₂, F₂ and O₂ are taken as no richer than at 1000 K and 1 bar, and all else is at 0 K. With the Fermi level less than 2.00 eV above the valence-band top its energy is below zero, so it would form until it had pushed the Fermi level back.", "Each charge's spin was chosen at a k-point that splits degenerate levels, and in PBEsol unless another came close there or a triplet was run as above, so a higher one may be the true one. Only the nearest neighbours are listed, so longer bonds may be left out. In such a compound of V, HSE06's gap may be too wide as well as too narrow, and the levels' depths err with it. The edges' error also passes into the formation energies of charged states, and of those with a shallow or localised carrier."]}, "run_times": {"this_property": ["Our DFT code, r²SCAN single point (32 atoms, 24 k-points): 44 s on 4 vCPUs (Intel Xeon).", "Our DFT code, HSE06 single point with band energies (32 atoms, 12 k-points, bands at 1 k-point): 3.4 min on 16 vCPUs (Intel Xeon).", "Our DFT code, r²SCAN single point with band energies (32 atoms, 54 k-points, bands at 4 k-points): 11 s on 16 vCPUs (Intel Xeon).", "Our DFT code, r²SCAN DFPT Γ-point phonons, permittivity and Born charges with their ground state (32 atoms, 24 k-points, further k-points of its own for the field's response): 2.1 min on 16 vCPUs (Intel Xeon).", "pydefect, finite-size charge corrections, 14 runs: 2 to 4 s each on 4 vCPUs, summing to 38 s.", "Our DFT code, r²SCAN relaxation of a supercell's atoms, to compare its spins, 2 runs (64 atoms, 1 k-point): 2.9 min (3 steps) and 13 min (spin-polarised, 12 steps) on 4 vCPUs (Intel Xeon).", "Our DFT code, r²SCAN single point, 4 runs (64 atoms, 1 k-point): from 39 s (spin-polarised) to 49 s (spin-polarised, charged cell) on 4 vCPUs (Intel Xeon), summing to 2.8 min.", "Its runs, timed or not, include those on the perfect crystal, and any on an element, but not those behind its hull of competing phases."]}}